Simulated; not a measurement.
{"formula": "Cd7P10", "space_group": "Fdd2", "property": "band gap", "method": {"name": "HSE06, without phonons or spin–orbit coupling, but for the values that name the coupling", "program": "dft", "known_error": "In our tests on 150 semiconductors to which it gave 1 to 4 eV, HSE06 missed the measured gap by 0.3 eV on average, and was up to about 1 eV too narrow in ionic ones."}, "notes": ["HSE06's band edges were sought on its k-mesh, at points where the ground state's bands lie at or near their edges, and where its own levels pointed to a narrower gap. So a place that symmetry doesn't fix is usually taken from those bands, and is only rough.", "Coordinates of k are in the reciprocal axes of the conventional cell."], "values": {"band_gap_eV": 1.76, "gap_type": "indirect", "valence_top_at": "Γ", "conduction_bottom_at": "near k = (0.67, 0, 0)", "least_direct_gap_eV": 1.85, "least_direct_gap_at": "Γ", "band_gap_with_spin_orbit_eV": 1.76}, "structure": {"cell": {"a": 23.102, "b": 27.709, "c": 4.645}, "sites": [["Cd", "8a", 0, 0, 0], ["Cd", "16b", 0.0029, 0.201, 0.4763], ["Cd", "16b", 0.117, 0.2879, 0.6587], ["Cd", "16b", 0.1192, 0.4184, 0.2796], ["P", "16b", 0.0338, 0.1339, 0.8369], ["P", "16b", 0.0367, 0.0642, 0.6321], ["P", "16b", 0.0417, 0.4365, 0.8641], ["P", "16b", 0.0445, 0.3701, 0.6096], ["P", "16b", 0.0822, 0.2484, 0.1998]], "relaxed_in": "r²SCAN", "starting_structure": "a measured one from the Crystallography Open Database"}, "ground_state": {"method": "r²SCAN", "program": "dft", "energy_above_hull_meV_per_atom": 21, "band_gap_eV": 1.39, "magnetic_order": "none"}, "notes_on_the_results": {"notes": ["At their nearest, the two edges' k-points lie 0.18 Å⁻¹ apart.", "Spin–orbit coupling doesn't change the gap in r²SCAN on this structure, and so is taken not to change HSE06's."]}, "run_times": {"this_property": ["HSE06 single point with band energies (34 atoms, 10 k-points, bands at 6 k-points): 96 s on 32 vCPUs (Intel Xeon).", "r²SCAN+SOC single point with band energies (34 atoms, 12 k-points, with a search for the band edges over many further k-points): 4.0 min on 16 vCPUs (AMD EPYC).", "Together these used 1.9 vCPU-hours.", "Of these, the runs added for a study of the band edges with spin–orbit coupling (methods run: r²SCAN+SOC) used 64 vCPU-minutes.", "A calculation may also rest on runs that weren't added for it."]}}